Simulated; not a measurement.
{"formula": "CsCoAmS3", "space_group": "Cmcm", "property": "relaxed structure and formation energy", "method": {"name": "r²SCAN+rVV10", "program": "our DFT code", "known_error": "On compounds of Pa to Cm in our tests, with or without rVV10, it missed over 50 measured formation enthalpies by 0.07 to 0.08 eV per atom and 147 volumes by 2.2% on average."}, "notes": ["DFT took every step of the relaxation. No distortion of lower symmetry was looked for, except any that an order of spins or orbitals brings, so the crystal may be unstable against one.", "The values with spin–orbit coupling rest on a further run, with no atom moved and the spins started along c. All the others leave it out. With Pa to Cm we haven't tested the coupling's effect on the formation energy against measurement, and it can differ much between functionals and between programs.", "The hull is built from a list of measured and predicted phases of these elements, in the same method. Most of those were relaxed by a learned potential and then loosely by DFT, which in a few left the potential's cell as it was.", "In our tests the cohesive energies of 22 transition metals missed by 0.4 eV per atom on average, and a compound carries its elements' errors in proportion.", "In our tests the cohesive energies of Th to Cm missed by up to 1 eV per atom.", "The density takes Am's mass number as 243.", "The states at the Fermi level are averaged over about 0.1 eV.", "A label such as S1 counts that element's sites, in the structure's order.", "Our list of phases has no other structure of this formula, so none was compared.", "Nearly all the compounds of Am from which the hull is built are copies of like elements' compounds, so a missing competing phase is likelier than usual.", "A partly filled 5f shell has several states in r²SCAN, and a calculation can end in one that is up to 0.1 eV per atom above the lowest, with another gap and another ranking of the magnetic orders. In our tests against measurement, r²SCAN bound trivalent americium too weakly, by about 0.8 eV for each Am atom, and tetravalent by 0.4. So it can make americium divalent where it really isn't.", "The moments on americium are the spins alone, without the orbital moment. In trivalent americium, the usual kind, the orbital moment cancels the spin, so americium may really have no moment.", "Americium has no stable isotope, so this crystal is radioactive.", "r²SCAN puts the filled 5f levels of americium too high and the empty ones too low, which can close a gap.", "Without a U, r²SCAN+rVV10 can turn an insulating sulfide or selenide with moments into a metal, as r²SCAN did GaV₄S₈ in our tests, though most such metals had no gap in HSE06 either.", "r²SCAN+rVV10 can give a metal moments that are too large, or that the real one lacks, and can choose the wrong order."], "caution": "Some of these results are doubtful; see the notes after them.", "values": {"formation_energy_eV_per_atom": -1.44, "energy_above_hull_meV_per_atom": 0, "cohesive_energy_eV_per_atom": 4.38, "band_gap_eV": 0.0, "states_at_fermi_level_per_eV_per_atom": 0.39, "unenhanced_sommerfeld_coefficient_mJ_per_K2_per_mol_of_atoms": 0.92, "density_g_per_cm3": 5.52, "volume_Å3_per_atom": 26.62, "magnetic_order": "antiferromagnetic", "kind_of_order_is_decided_in_this_method": false, "net_moment_μB_per_formula_unit": 0.0, "formation_energy_with_spin_orbit_eV_per_atom": -1.467, "band_gap_with_spin_orbit_eV": 0.0, "states_at_fermi_level_with_spin_orbit_per_eV_per_atom": 0.49, "dimensions_of_bonding": 3, "is_polar": false, "nearest_neighbours_Å": {"Co–S": 2.27, "Am–S": 2.74, "Cs–S": 3.47}, "neighbours": {"Cs": "8 S (2 at 3.47, 4 at 3.58 and 2 at 3.82 Å)", "Co": "4 S (2 at 2.27 and 2 at 2.38 Å) [CoS₄ tetrahedron, angles 107 to 117°]", "Am": "6 S at 2.74 Å [AmS₆ octahedron, angles 86 to 94°]", "S1": "2 Co at 2.38 Å (114° apart), 2 Am at 2.74 Å and 2 Cs at 3.47 Å", "S2": "1 Co at 2.27 Å, 2 Am at 2.74 Å and 3 Cs (2 at 3.58 and 1 at 3.82 Å)"}, "shortest_distances_of_other_pairs_Å": {"Co–Am": 3.36, "Cs–Co": 3.98, "Cs–Cs": 3.99, "Co–Co": 3.99, "Am–Am": 3.99}, "lowest_mixture_of_other_formulas": [{"formula": "Cs2Co3S4", "space_group": "Ibam", "share_of_atoms": 0.375, "formation_energy_eV_per_atom": -0.863, "structure_is_from": "the Materials Project"}, {"formula": "CsAmS2", "space_group": "P6_3/mmc", "share_of_atoms": 0.333, "formation_energy_eV_per_atom": -1.884, "structure_is_by_analogy": true}, {"formula": "Am3S4", "space_group": "I-43d", "share_of_atoms": 0.194, "formation_energy_eV_per_atom": -2.194, "structure_is_by_analogy": true}, {"formula": "Co3S4", "space_group": "Fd-3m", "share_of_atoms": 0.097, "formation_energy_eV_per_atom": -0.559, "structure_is_from": "the Materials Project"}], "energy_above_that_mixture_meV_per_atom": -7}, "structure": {"cell": {"a": 3.991, "b": 15.152, "c": 10.565}, "sites": [["Cs", "4c", 0, 0.2638, 0.25], ["Co", "4c", 0, 0.5364, 0.25], ["Am", "4a", 0, 0, 0], ["S", "4c", 0, 0.9509, 0.25], ["S", "8f", 0, 0.3852, 0.5672]], "relaxed_in": "r²SCAN+rVV10", "before_relaxation": {"source": "a guess, made by putting other elements into another crystal's structure, with its cell estimated from like compounds, by learned potentials and a fit to DFT's volumes", "space_group": "Cmcm", "cell": {"a": 3.986, "b": 15.411, "c": 10.758}, "sites": [["Cs", "4c", 0, 0.2607, 0.25], ["Co", "4c", 0, 0.5329, 0.25], ["Am", "4a", 0, 0, 0], ["S", "4c", 0, 0.9504, 0.25], ["S", "8f", 0, 0.3877, 0.5782]]}}, "repeats": [{"of": "relaxation and ground state", "report": ["VASP relaxed CsCoAmS₃ again in r²SCAN+rVV10, from our DFT code's structure but with its own starting spins, with VASP's own PAW files and energies of the elements. Our DFT code's values are in brackets.", "It has space group Cmcm, with a = 3.988 Å (3.991 Å), b = 15.172 Å (15.152 Å), c = 10.516 Å (10.565 Å), and no atom shifted by more than 0.015 Å within the cell.", "Formation energy: −1.462 eV per atom (−1.440).", "Volume: 26.51 Å³ per atom (26.62).", "Gap: 0.00 eV (0.00).", "Net moment: 3.00 μB per formula unit (0.00).", "Largest site moment: 5.69 μB (5.75).", "Magnetism: undecided, since the lowest states are too close to rank with confidence. One has opposed spins and no net moment, and the results here are for another, which is ferrimagnetic, with a net moment of 3.00 μB per formula unit (μ₀M = 0.220 T). Spins are opposed in all of the Am–Co pairs at 3.35 Å and in none of the Am–Am pairs at 3.99 Å. The pairs that S bridges at over 140° are Am–S–Am at 5.26 Å (148°), all parallel. The moments within atomic spheres, whose radii are about 0.4 of each atom's shortest bond and so grow with it, are Co −2.27, Am 5.69, S1 −0.15, S2 −0.16 μB.", "No state is clearly lower than this one, of those found from 12 collinear starts. On the structure relaxed from parallel spins, rougher runs with fewer k-points give the states these energies in meV per Co or Am atom, by the share of pairs that are opposed: all of Am–Co at 3.40 Å, none of Co–Co at 4.03 Å, none of Am–Am at 5.36 Å and none of Am–Co at 7.48 Å, −111; this order (all of Am–Co at 3.40 Å, none of Co–Co at 4.03 Å, none of Am–Am at 5.36 Å and all of Am–Co at 7.48 Å), −111; half of Am–Co at 3.40 Å, none of Co–Co at 4.03 Å, none of Am–Am at 5.36 Å and half of Am–Co at 7.48 Å, −57; half of Am–Co at 3.40 Å, none of Co–Co at 4.03 Å, all of Am–Am at 5.36 Å and half of Am–Co at 7.48 Å, −53; parallel, 0. With each relaxed and with the full k-points, this state lies 123 meV per Co or Am atom below parallel spins. The list leaves out further states, from −57 up.", "The fillings of the 5f orbitals in these states weren't compared, so some of the difference between them may not be a coupling of the spins. A test from parallel spins can end in the filling that they have here, and so can't rule that out."]}], "notes_on_the_results": {"notes": ["Through its 4 S, Co shares edges with 4 Am, and corners with 2 Co (Co–S–Co 114°). Through its 6 S, Am shares edges with 4 Co and 2 Am, and corners with 2 Am (Am–S–Am 149°). That count leaves out Cs.", "The formation energy is relative to bcc Cs, ferromagnetic fcc Co (lower in r²SCAN+rVV10 than its usual form), double hcp Am (antiferromagnetic in r²SCAN+rVV10, unlike the real metal) and orthorhombic S₈.", "The relaxed crystal is itself among the listed phases, one built by analogy with a form of CsYbCoS₃.", "The magnetic order is undecided, since the lowest states are too close to rank with confidence."]}, "run_times": {"relaxation_and_ground_state": ["Our DFT code, r²SCAN+rVV10 single point (12 atoms, 48 k-points, spin-polarised): 3.1 min on 4 vCPUs (Intel Xeon).", "Our DFT code, r²SCAN+rVV10 single point, 16 runs (spin-polarised): from 11 s (12 atoms, 120 k-points, light settings) to 87 s (24 atoms, 72 k-points, light settings) on 16 vCPUs, summing to 10 min.", "Our DFT code, r²SCAN+rVV10 relaxation, 3 runs (spin-polarised): from 2.6 min (12 atoms, 120 k-points, 6 steps) to 8.3 min (24 atoms, 60 k-points, 6 steps) on 16 vCPUs (Intel Xeon), summing to 14 min.", "Our DFT code, r²SCAN+rVV10 single point with band energies (24 atoms, 144 k-points, bands at 108 k-points, spin-polarised): 1.7 min on 16 vCPUs (AMD EPYC).", "Our DFT code, r²SCAN+rVV10 single point with density of states (24 atoms, 32 k-points, 256-point k-mesh for the density of states, spin-polarised): 2.2 min on 16 vCPUs (Intel Xeon).", "Our DFT code, r²SCAN+rVV10+SOC single point with density of states (24 atoms, 32 k-points, 256-point k-mesh for the density of states): 22 min on 16 vCPUs (Intel Xeon).", "Together these used 13 vCPU-hours."]}}